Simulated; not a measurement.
{"formula": "Ir3PdGa4", "space_group": "P4/mmm", "property": "Bader charges", "method": {"name": "r²SCAN, with Bader's analysis of the density", "program": "our DFT code", "known_error": "In our tests on over 100 crystals, our DFT code's and VASP's mean charges of an element differed by 0.01 e in the median, and by about 0.3 e at most, in perchlorates, where our DFT code's match a calculation with all the electrons."}, "notes": ["Sites are numbered by element in the order of the structure's list, and are given only where an element's atoms differ by 0.05 e or more.", "A Bader charge is not an oxidation state: in a salt it's usually smaller, and in an alloy it also counts how the atoms share the space.", "Our own script averages the atoms' charges, and gives any maximum of the density on a bond between two like atoms of a non-metal or metalloid to those atoms.", "Electrons between the atoms, as in an electride, count as an atom's unless the density has a maximum there.", "The values leave out spin–orbit coupling."], "structure": {"cell": {"a": 4.337, "c": 5.962}, "sites": [["Ir", "1a", 0, 0, 0], ["Ir", "1b", 0, 0, 0.5], ["Ir", "1c", 0.5, 0.5, 0], ["Pd", "1d", 0.5, 0.5, 0.5], ["Ga", "4i", 0, 0.5, 0.2507]], "relaxed_in": "r²SCAN", "starting_structure": "a calculated one from the Alexandria database"}, "values": {"mean_charges_e": {"Ir": -0.93, "Pd": -0.44, "Ga": 0.81}, "charges_of_unlike_sites_e": {"Ir1": -0.83, "Ir2": -1.01, "Ir3": -0.96}, "mean_basin_volumes_Å3": {"Ir": 18.5, "Pd": 15.5, "Ga": 10.3}}, "ground_state": {"method": "r²SCAN", "program": "our DFT code", "energy_above_hull_meV_per_atom": 58, "magnetic_order": "none"}, "run_times": {"this_property": ["Our DFT code, r²SCAN single point with Bader charges (8 atoms, 768 k-points): 20 s on 4 vCPUs (AMD EPYC)."]}}